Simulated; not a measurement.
{"material": "amorphous SiO₂/largely crystalline HfO₂ with an oxide layer of 50% Al and 50% Mg", "family": "dipole layers between amorphous silica and largely crystalline hafnia", "design": {"dopant": "Al", "codopant": "Mg", "share": 50}, "added_cations_1e14_per_cm2": {"Al": 3.63, "Mg": 3.63}, "method": "Learned potentials made this structure. NEP89 quenched the two films, and PET-MAD relaxed them, and then, with every mass set to 25 u, melted the middle of the stack at 5000 K, held it at 3200 K for 4.5 ps, cooled it to 1400 K in 9 ps and then to 100 K, and relaxed it. r²SCAN at 500 eV (PAW, Γ point, dipole correction) then relaxed it for up to 12 steps, towards 0.12 eV/Å. Atoms tagged 0 stayed where the potentials put them, and those tagged 2 moved as one body. The undoped stacks' and crystalline oxides' values were calculated beforehand in the DFT code, with the same PAW files. A threshold shift is the vacuum step of a blank, which is the same stack with a layer of HfO₂, less this stack's.", "check_against_measurements": "This method missed its check: for six elements, differences between mean shifts were 0.32 V off, where 0.25 was allowed and predicting no change gives 0.44. That supports a large change's direction, and not its size. The other quantities are unchecked. Measured with Al alone, in other stacks: +40 mV for each 10¹⁴/cm² (Suarez-Segovia et al., IEEE Electron Device Letters), and +0.12 V for 0.56 nm of its oxide (Zheng et al., IEEE Transactions on Electron Devices, 2022).", "limits": "There is no silicon channel, gate metal or fixed charge, and the layer was put at the interface by hand. The potentials have no explicit long-range electrostatics. PET-MAD's energies favour large dipoles more than r²SCAN's do, so it probably exaggerates differences between layers. The slab's free faces can set its gap. The melt's height is fixed by an assumed volume for each oxide, which the added thickness mostly repeats.", "note": "This is one small glass. Its step scatters from glass to glass by 0.6 to 1.2 V, depending on the layer, so only the mean of many is a prediction. A state's shares are as the DFT code divides it among the atoms, and another division would give other shares.", "zero_of_the_shifts": "The blank only adds HfO₂ to HfO₂, which should shift nothing, yet its vacuum step lies 0.26 ± 0.05 V from that of the stack with no layer, for an unknown cause. So the zero of these shifts is unsure by about that much, and those from the blank were mostly more negative than the measured ones.", "threshold_shift_of_all_cells_V": {"mean": -0.264, "standard_error": 0.083, "cells": 128, "mean_from_the_stack_with_no_layer": 0.0}, "r2SCAN": {"vacuum_step_hafnia_less_silica_eV": -2.114, "slab_gap_eV": 3.399, "highest_filled_state_shares": {"Si": 0.04, "O": 0.95, "Hf": 0.0, "Mg": 0.02, "Al": 0.0}, "lowest_empty_state_shares": {"Si": 0.0, "O": 0.4, "Hf": 0.6, "Mg": 0.0, "Al": 0.0}, "threshold_shift_V": 1.493, "largest_force_left_eV_per_angstrom": 0.102, "dopants": {"Al": {"effective_coordination_number": 3.99, "oxygen_bond_angstrom": 1.782, "share_of_its_oxygens_on_Si": 0.56, "share_of_its_oxygens_on_Hf": 0.5}, "Mg": {"effective_coordination_number": 4.22, "oxygen_bond_angstrom": 2.005, "share_of_its_oxygens_on_Si": 0.69, "share_of_its_oxygens_on_Hf": 0.56}}, "Si_O_Si_bridges": 38, "oxygens_on_one_Si": 20, "O_O_bonds": 0}, "structure_from_the_learned_potentials": {"cell_angstrom": [10.5, 10.5, 29.0], "elements": "Si O O Si Si O O O O Si O O O Si O Si O Si O O O O Si O Si Si Si Si O O Si O O O Si Si Si Si O O O O Si O O O Si O O O O O O O O Si O O O O O O O O O Si O Si O Si O Si O O O Hf O O Hf O Hf Hf Hf O O Hf Hf O Hf O O O Hf O Hf O O O O O Hf Hf O O Hf O Hf O O O O O O Hf Hf O O Hf O O O O O Hf O Hf O O O Hf O Hf O O O Hf Hf O O Hf O O O O O O Mg O O O O Al O Al O O Al Al Mg Mg Mg O", "tags": "011110101110101011011100011100110011010010000101001111111101111000100001212211212121211222211211112122212211112111122122121122222212211212112121111111111111111111", "positions_angstrom": [[6.169, 8.598, 8.792], [0.51, 0.31, 11.906], [9.568, 3.112, 10.016], [9.323, 0.525, 11.861], [7.141, 6.277, 12.08], [3.147, 6.063, 7.033], [5.346, 8.291, 10.164], [7.966, 6.501, 6.289], [5.602, 8.819, 17.118], [5.3, 7.861, 15.738], [1.951, 4.472, 13.698], [3.481, 0.656, 8.452], [6.435, 2.572, 13.622], [1.668, 5.991, 7.723], [3.724, 8.005, 15.02], [1.436, 3.488, 6.424], [1.124, 1.539, 14.127], [1.485, 1.453, 12.546], [7.749, 8.847, 8.983], [3.723, 6.496, 11.141], [5.071, 1.202, 10.475], [1.848, 8.117, 11.308], [9.06, 3.06, 6.769], [9.16, 4.525, 7.414], [2.323, 1.757, 8.64], [0.953, 4.375, 12.453], [5.629, 3.834, 13.013], [2.162, 6.669, 10.753], [2.502, 4.258, 5.411], [5.231, 5.897, 5.633], [8.654, 7.693, 9.777], [6.924, 4.629, 12.188], [0.892, 1.212, 9.162], [1.892, 6.64, 9.203], [3.393, 9.276, 13.889], [6.883, 2.278, 15.175], [6.396, 6.218, 6.777], [1.918, 4.168, 15.294], [6.425, 4.864, 7.714], [9.197, 1.808, 7.803], [8.125, 6.761, 13.261], [5.918, 7.503, 7.632], [6.14, 3.351, 7.137], [2.119, 2.193, 7.088], [5.834, 2.175, 8.206], [2.988, 2.713, 9.825], [3.899, 4.96, 6.06], [1.81, 9.314, 13.761], [10.445, 3.09, 5.829], [4.702, 3.563, 6.388], [3.755, 0.104, 14.74], [3.026, 1.273, 12.121], [1.256, 5.471, 11.361], [8.966, 1.869, 12.663], [5.797, 7.033, 12.441], [3.913, 2.17, 11.071], [4.601, 3.402, 11.841], [9.053, 0.606, 10.267], [7.493, 2.953, 6.254], [4.162, 8.934, 12.51], [7.672, 6.631, 10.616], [9.758, 8.196, 10.782], [8.379, 2.938, 15.478], [9.209, 6.753, 8.621], [0.376, 6.528, 6.802], [5.028, 0.92, 8.871], [8.943, 9.723, 12.758], [9.854, 1.72, 9.285], [5.696, 10.062, 8.371], [9.309, 6.097, 7.172], [1.32, 4.409, 7.783], [4.686, 7.748, 11.524], [7.433, 10.066, 21.772], [5.287, 6.487, 19.362], [2.179, 2.33, 23.537], [5.684, 3.702, 22.062], [6.944, 0.711, 15.403], [1.273, 0.55, 19.309], [3.935, 6.285, 23.165], [8.5, 8.811, 15.999], [2.183, 3.7, 22.064], [7.047, 0.45, 19.748], [9.182, 8.952, 22.065], [3.194, 0.523, 17.586], [5.686, 5.14, 23.588], [9.267, 4.169, 17.005], [1.671, 9.275, 18.064], [7.432, 7.54, 21.58], [0.435, 6.287, 23.165], [0.43, 7.539, 21.58], [9.183, 7.581, 23.538], [5.905, 9.328, 19.953], [2.371, 1.039, 15.795], [5.685, 10.39, 23.587], [0.371, 8.616, 12.455], [2.723, 3.146, 19.648], [7.774, 0.186, 17.909], [7.494, 4.363, 18.001], [2.18, 7.58, 23.54], [9.787, 2.712, 18.238], [2.182, 8.951, 22.066], [7.435, 6.287, 23.164], [3.928, 7.539, 21.581], [5.359, 1.463, 19.154], [0.433, 1.037, 23.162], [0.433, 10.064, 21.774], [0.261, 6.255, 19.726], [5.717, 4.058, 19.994], [0.144, 8.186, 18.851], [9.05, 5.898, 15.709], [0.429, 2.288, 21.578], [0.2, 7.117, 13.692], [9.874, 4.482, 13.027], [9.516, 7.434, 17.028], [7.31, 5.622, 19.528], [9.183, 10.39, 23.588], [3.926, 2.288, 21.579], [3.851, 4.872, 19.417], [0.435, 4.816, 21.775], [2.184, 10.389, 23.589], [2.163, 5.888, 19.767], [5.68, 2.332, 23.533], [3.122, 7.832, 17.55], [4.592, 8.238, 18.885], [2.186, 5.139, 23.589], [3.934, 1.038, 23.163], [9.18, 2.332, 23.534], [3.933, 4.815, 21.774], [5.681, 7.581, 23.536], [9.183, 3.702, 22.062], [10.448, 5.634, 17.844], [7.434, 1.038, 23.161], [3.932, 10.064, 21.775], [9.171, 5.064, 20.162], [4.919, 4.67, 14.147], [5.682, 8.952, 22.064], [3.261, 1.242, 19.502], [7.429, 2.291, 21.577], [4.36, 4.378, 17.632], [9.97, 0.851, 18.455], [9.184, 5.14, 23.588], [9.031, 0.306, 20.099], [7.434, 4.817, 21.772], [2.965, 9.229, 19.685], [2.898, 2.95, 15.723], [6.233, 8.701, 14.779], [7.962, 8.644, 14.039], [0.391, 3.766, 15.66], [1.039, 2.871, 11.896], [0.92, 8.018, 16.384], [2.599, 5.492, 15.917], [4.84, 4.654, 15.927], [0.686, 0.211, 16.814], [7.083, 9.825, 16.439], [5.413, 6.341, 16.138], [8.157, 7.079, 18.495], [9.487, 5.965, 14.021], [2.411, 7.196, 16.056], [9.878, 2.569, 14.297], [5.879, 3.129, 18.122], [8.622, 3.479, 11.591], [5.857, 3.094, 16.131]]}, "structure_after_r2SCAN": {"cell_angstrom": [10.5, 10.5, 29.0], "elements": "Si O O Si Si O O O O Si O O O Si O Si O Si O O O O Si O Si Si Si Si O O Si O O O Si Si Si Si O O O O Si O O O Si O O O O O O O O Si O O O O O O O O O Si O Si O Si O Si O O O Hf O O Hf O Hf Hf Hf O O Hf Hf O Hf O O O Hf O Hf O O O O O Hf Hf O O Hf O Hf O O O O O O Hf Hf O O Hf O O O O O Hf O Hf O O O Hf O Hf O O O Hf Hf O O Hf O O O O O O Mg O O O O Al O Al O O Al Al Mg Mg Mg O", "tags": "011110101110101011011100011100110011010010000101001111111101111000100001212211212121211222211211112122212211112111122122121122222212211212112121111111111111111111", "positions_angstrom": [[6.169, 8.598, 8.792], [0.539, 0.443, 11.92], [9.596, 3.122, 10.01], [9.348, 0.636, 11.887], [7.161, 6.334, 12.109], [3.147, 6.063, 7.033], [5.352, 8.291, 10.159], [7.966, 6.501, 6.289], [5.781, 8.976, 17.125], [5.44, 8.046, 15.727], [2.051, 4.633, 13.688], [3.481, 0.656, 8.452], [6.492, 2.662, 13.673], [1.668, 5.991, 7.723], [3.856, 8.186, 15.034], [1.436, 3.488, 6.424], [1.203, 1.666, 14.15], [1.528, 1.572, 12.562], [7.749, 8.847, 8.983], [3.706, 6.56, 11.2], [5.079, 1.213, 10.473], [1.884, 8.26, 11.216], [9.06, 3.06, 6.769], [9.16, 4.525, 7.414], [2.323, 1.757, 8.64], [1.017, 4.506, 12.477], [5.668, 3.896, 13.026], [2.17, 6.774, 10.744], [2.502, 4.258, 5.411], [5.231, 5.897, 5.633], [8.678, 7.718, 9.775], [6.952, 4.685, 12.194], [0.892, 1.212, 9.162], [1.892, 6.64, 9.203], [3.464, 9.409, 13.867], [7.001, 2.463, 15.218], [6.396, 6.218, 6.777], [2.054, 4.326, 15.282], [6.425, 4.864, 7.714], [9.197, 1.808, 7.803], [8.128, 6.794, 13.312], [5.918, 7.503, 7.632], [6.14, 3.351, 7.137], [2.119, 2.193, 7.088], [5.834, 2.175, 8.206], [3.008, 2.727, 9.814], [3.899, 4.96, 6.06], [1.885, 9.415, 13.729], [10.445, 3.09, 5.829], [4.702, 3.563, 6.388], [3.828, 0.251, 14.697], [3.053, 1.335, 12.122], [1.222, 5.629, 11.393], [9.019, 1.987, 12.686], [5.815, 7.089, 12.456], [3.946, 2.21, 11.064], [4.653, 3.426, 11.853], [9.054, 0.639, 10.295], [7.493, 2.953, 6.254], [4.223, 9.026, 12.496], [7.716, 6.67, 10.652], [9.778, 8.25, 10.774], [8.496, 3.14, 15.47], [9.209, 6.753, 8.621], [0.376, 6.528, 6.802], [5.028, 0.92, 8.871], [9.004, 9.818, 12.767], [9.854, 1.72, 9.285], [5.696, 10.062, 8.371], [9.309, 6.097, 7.172], [1.32, 4.409, 7.783], [4.701, 7.799, 11.539], [7.653, 10.182, 21.804], [5.486, 6.643, 19.388], [2.4, 2.446, 23.57], [5.904, 3.818, 22.095], [7.057, 0.918, 15.543], [1.487, 0.713, 19.33], [4.155, 6.401, 23.198], [8.659, 8.952, 15.994], [2.403, 3.816, 22.097], [7.255, 0.586, 19.771], [9.403, 9.068, 22.097], [3.382, 0.716, 17.581], [5.906, 5.256, 23.621], [9.434, 4.336, 17.014], [1.862, 9.413, 18.095], [7.652, 7.656, 21.613], [0.655, 6.403, 23.198], [0.65, 7.655, 21.613], [9.403, 7.698, 23.57], [6.11, 9.46, 19.987], [2.496, 1.19, 15.795], [5.905, 10.506, 23.62], [0.432, 8.748, 12.402], [2.927, 3.302, 19.719], [8.004, 0.264, 17.958], [7.692, 4.53, 18.053], [2.4, 7.696, 23.572], [9.98, 2.849, 18.2], [2.402, 9.067, 22.099], [7.655, 6.403, 23.197], [4.148, 7.655, 21.614], [5.586, 1.614, 19.17], [0.654, 1.154, 23.195], [0.653, 10.181, 21.807], [0.465, 6.404, 19.734], [5.92, 4.21, 20.026], [0.336, 8.348, 18.893], [9.192, 6.066, 15.743], [0.65, 2.404, 21.611], [0.186, 7.3, 13.676], [9.948, 4.589, 13.075], [9.688, 7.599, 17.041], [7.51, 5.788, 19.576], [9.403, 10.506, 23.621], [4.147, 2.404, 21.611], [4.05, 5.031, 19.456], [0.655, 4.932, 21.808], [2.404, 10.505, 23.621], [2.374, 6.073, 19.786], [5.901, 2.448, 23.566], [3.321, 7.981, 17.571], [4.808, 8.393, 18.894], [2.406, 5.255, 23.622], [4.154, 1.154, 23.196], [9.401, 2.448, 23.566], [4.154, 4.931, 21.807], [5.901, 7.697, 23.569], [9.404, 3.818, 22.095], [10.624, 5.795, 17.857], [7.654, 1.154, 23.194], [4.153, 10.18, 21.807], [9.382, 5.23, 20.204], [4.977, 4.767, 14.15], [5.903, 9.068, 22.096], [3.46, 1.392, 19.49], [7.649, 2.407, 21.61], [4.505, 4.566, 17.656], [10.17, 0.999, 18.494], [9.405, 5.256, 23.621], [9.238, 0.526, 20.154], [7.654, 4.933, 21.805], [3.195, 9.405, 19.693], [3.015, 3.095, 15.715], [6.373, 8.895, 14.777], [8.099, 8.703, 14.05], [0.526, 3.938, 15.657], [1.106, 3.003, 11.921], [1.106, 8.162, 16.423], [2.759, 5.641, 15.906], [4.965, 4.836, 15.931], [0.863, 0.34, 16.853], [7.262, 9.976, 16.46], [5.557, 6.518, 16.104], [8.354, 7.24, 18.535], [9.551, 6.083, 14.032], [2.593, 7.344, 16.089], [9.974, 2.732, 14.285], [6.065, 3.322, 18.148], [8.677, 3.58, 11.578], [6.006, 3.319, 16.164]]}, "run_times": ["melt and quench of 2 cells with the learned potential PET-MAD, 64 runs (162 atoms): 2,383 to 5,736 s each on 4 vCPUs (AMD EPYC, Intel Xeon).", "r²SCAN relaxation, 128 runs (162 atoms): 90 to 1,083 s each on 16 vCPUs (AMD EPYC, Intel Xeon).", "HSE06 single point, 4 runs (162 atoms): 473 to 665 s each on 16 vCPUs (AMD EPYC, Intel Xeon)."]}